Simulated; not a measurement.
{"formula": "MnTi2O4", "space_group": "I4_1/a", "property": "surface energy and band edges", "of": {"face": "(0 0 1)", "terminations": ["half a plane of Mn, with 2 O at 1.01 Å beneath it as cut", "half a plane of Mn, with 2 O at 1.01 Å beneath it as cut"]}, "method": {"name": "r²SCAN+U (U = 1.7 eV on Mn and 1.4 eV on Ti) on a slab, with HSE06 for the band edges that are marked so", "program": "dft", "known_error": "Magnets with a gap are untested, and on ten faces of other crystals ionisation energies were on average 0.8 eV too low in r²SCAN and 0.4 eV off in HSE06, and up to 1.7 and 1.1 too low. No slab in those tests had a U."}, "notes": ["The slab was started in the crystal's magnetic order, and no other was tried at the face.", "The moments are sizes, for each element's outermost atoms, however deep those lie. Each is within a sphere whose radius is about 0.4 of its atom's shortest bond, so a change in that bond at the face changes the value by that alone.", "The cut leaves half of one plane on each side, and a face that ends in a whole plane can have very different values.", "The cut breaks 10.7 Ti–O (2.11 Å) and 5.4 Mn–O (2.06 Å) bonds per nm², for the two new faces together.", "The slab's two sides end in the same planes, but their atoms may lie differently, so its energy and stress are their means, and any pair of numbers has one for each.", "The slab is bare and stoichiometric. A learned potential (PET-OMat) chose its cut and starting positions, from which r²SCAN+U relaxed it, with its middle held. A reconstruction may have been missed.", "The remaining notes are on the crystal's structure and ground state.", "In our tests on oxides, the gap in r²SCAN with a U missed measured ones by 0.5 eV on average, and was about as often too wide as too narrow.", "r²SCAN+U can choose the wrong magnetic order, or give one to a crystal that really has none.", "With a U, an order of the d orbitals can distort a crystal far more than it really does."], "caution": "Some of these results are doubtful; see the notes after them.", "structure": {"origin_choice": 2, "cell": {"a": 6.106, "c": 8.739}, "sites": [["Mn", "4a", 0, 0.25, 0.125], ["Ti", "8d", 0, 0, 0.5], ["O", "16f", 0.0119, 0.026, 0.7404]], "relaxed_in": "r²SCAN+U (U = 1.7 eV on Mn and 1.4 eV on Ti)", "starting_structure": "a calculated one from the Materials Project", "slab": {"atoms": 140, "thickness_A": 21.8, "surface_cell": {"a": 8.64, "b": 8.64, "gamma": 90.0}}}, "values": {"mean_surface_energy_J_per_m2": 1.24, "ionisation_energy_eV": [4.11, 4.11], "electron_affinity_eV": [3.36, 3.36], "ionisation_energy_hse06_eV": [4.56, 4.56], "electron_affinity_hse06_eV": [3.01, 3.01], "mean_tensile_surface_stress_averaged_over_directions_N_per_m": 0.6, "outer_atoms_move_out_from_slab_middle_A": [{"Mn": 0.05}, {"Mn": 0.05}], "moment_within_spheres_of_topmost_atoms_μB": [{"Mn": 4.16, "Ti": {"least": 0.04, "greatest": 0.66}}, {"Mn": 4.16, "Ti": {"least": 0.05, "greatest": 0.66}}], "their_moment_within_spheres_in_the_crystal_μB": [{"Mn": 4.06, "Ti": 0.67}, {"Mn": 4.06, "Ti": 0.67}]}, "ground_state": {"method": "r²SCAN+U", "program": "dft", "energy_above_hull_meV_per_atom": 0, "magnetic_order": "ferrimagnetic", "kind_of_order_is_decided_in_this_method": false}, "notes_on_the_results": {"notes": ["In HSE06 the crystal and the slab may have their open shells in different states, so its band edges are less sure.", "In the slab's middle, the orbitals that have a U started from the crystal's own filling. Near its faces they went on from a thinner slab's, which had started from that too. The free atoms were slightly shaken. Some or all of the outer Ti ions ended in another filling than the crystal's. The outer ions' other fillings weren't searched, and one may lie lower.", "Another cut of this face gives 1.27 J/m², as the mean of its two sides.", "The remaining notes are on the crystal's structure and ground state.", "The crystal's relaxation began in space group Fd-3m with 14 atoms in the primitive cell, and didn't keep that symmetry.", "The lowest calculated mixture of competing phases rests on the fitted energy of Mn, with which that metal's compounds are usually off by 0.1 eV for each of its atoms, and seldom by over 0.3. Alloys and other metal-rich compounds of Mn are left out in r²SCAN+U, and one of them might lower the mixture.", "The magnetic order is undecided, since the lowest states are too close to rank with confidence.", "The gap depends on the order: in r²SCAN+U and on the same k-points, another state, with opposed spins and no net moment, has a gap that is 0.29 eV wider."]}, "run_times": {"this_property": ["The learned potential PET-OMat, first guess at the structure, which DFT may not use (14 atoms): 7 s on 4 vCPUs (Intel Xeon).", "The learned potential PET-OMat, screening and relaxations of candidate slabs, 3 runs (at most 96 atoms): from 98 s (1 face) to 5.7 min (13 faces) on 16 vCPUs (AMD EPYC), summing to 10 min.", "r²SCAN+U single point, 30 runs (spin-polarised): from 16 s (14 atoms, 200 k-points) to 51 min (140 atoms, 16 k-points, cell with vacuum) on 16 vCPUs, summing to 2.9 h.", "r²SCAN+U single point (140 atoms, 49 k-points, spin-polarised, cell with vacuum): 24 min on 32 vCPUs (AMD EPYC).", "r²SCAN+U relaxation in a fixed cell, 15 runs (spin-polarised): from 49 s (14 atoms, 200 k-points, 6 steps) to 37 min (112 atoms, 12 k-points, cell with vacuum, 16 steps) on 16 vCPUs (AMD EPYC), summing to 2.7 h.", "r²SCAN+U single point with band energies, 6 runs (spin-polarised): from 12 s (14 atoms, 5×5×5 k-mesh, bands at 1 k-point) to 16 min (140 atoms, 16 k-points, bands at 20 k-points, cell with vacuum) on 16 vCPUs (AMD EPYC), summing to 51 min.", "r²SCAN+U single point with band energies (14 atoms, 48 k-points, bands at 1 k-point, spin-polarised): 18 s on 4 vCPUs (AMD EPYC).", "HSE06 single point (14 atoms, 48 k-points, spin-polarised): 50 s on 16 vCPUs (AMD EPYC).", "HSE06 single point, with its SCF unconverged, 2 runs (42 atoms, 9 k-points, spin-polarised, cell with vacuum): 5.5 min each on 16 vCPUs (AMD EPYC).", "HSE06 single point, with its SCF unconverged, 3 runs (84 atoms, spin-polarised, cell with vacuum): from 14 min to 18 min (both of those: 4 k-points) on 32 vCPUs (AMD EPYC), summing to 45 min.", "HSE06 single point, 2 runs (42 atoms, 9 k-points, spin-polarised, cell with vacuum): 75 to 90 min each on 16 vCPUs (AMD EPYC).", "HSE06 single point, 2 runs (84 atoms, 4 k-points, spin-polarised, cell with vacuum): 4.1 to 4.5 h each on 32 vCPUs (AMD EPYC).", "HSE06 single point, unfinished (84 atoms, 6 k-points, spin-polarised, cell with vacuum): 5.0 h on 32 vCPUs (AMD EPYC).", "Together these used 627 vCPU-hours.", "These runs were for 6 cuts of its faces together."]}}